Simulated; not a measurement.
{"formula": "CuV2O6", "space_group": "C2/m", "property": "effective masses", "method": {"name": "r²SCAN without spin–orbit coupling or phonons, as the bare bands' conductivity masses, averaged over each edge's carriers at 300 K", "program": "The DFT code and BoltzTraP2 26.3.1", "known_error": "We have no test on magnets or on bands as narrow as its electrons' and holes', whose masses depend strongly on the functional, and whose real carriers often hop as small polarons."}, "notes": ["A carrier's mass is the harmonic mean over directions.", "The distance to the next band is the least at one k-point, among the states within 0.1 eV of the edge.", "The moments are held in their order, which a real crystal may have lost at 300 K. Another order, even of nearly the same energy, can halve or double a heavy mass.", "Values are capped at 50 mₑ. A heavier mass is only rough, and the interpolation's noise can make it far too light.", "The remaining notes are on the crystal's structure and ground state.", "r²SCAN can choose the wrong magnetic order, or give one to a crystal that really has none."], "caution": "Some of these results are doubtful; see the notes after them.", "values": {"electron_mass_mₑ": 17, "electron_masses_by_direction_mₑ": {"at 5° from a": 10, "along b": 23, "at 5° from the normal to the ab plane": 28}, "electron_density_of_states_mass_mₑ": 22, "effective_density_of_conduction_states_at_300_K_per_cm3": 2.5e+21, "distance_to_the_next_conduction_band_of_its_spin_eV": 1.09, "hole_mass_mₑ": 6.8, "hole_masses_by_direction_mₑ": {"along b": 3.0, "at 24° from the normal to the ab plane": 9.9, "at 24° from a": "over 50"}, "hole_density_of_states_mass_mₑ": 6.6, "effective_density_of_valence_states_at_300_K_per_cm3": 4.2e+20, "distance_to_the_next_valence_band_of_its_spin_eV": 0.32}, "structure": {"cell": {"a": 9.199, "b": 3.502, "c": 6.507, "beta": 109.02}, "sites": [["Cu", "2a", 0, 0, 0], ["V", "4i", 0.1986, 0, 0.6646], ["O", "4i", 0.0372, 0, 0.7337], ["O", "4i", 0.3033, 0, 0.4278], ["O", "4i", 0.3464, 0, 0.892]], "relaxed_in": "r²SCAN", "starting_structure": "a calculated one from the Open Quantum Materials Database"}, "ground_state": {"method": "r²SCAN", "program": "dft", "energy_above_hull_meV_per_atom": 8, "magnetic_order": "antiferromagnetic"}, "notes_on_the_results": {"notes": ["Holes: 3.00 mₑ along b, 9.93 at 24° from the normal to the ab plane and 140 at 24° from a, with a harmonic mean of 6.81. Their density-of-states mass, with all bands and valleys, is 6.57 mₑ. At the edge's own wavevector, the next band of its spin lies 0.49 eV lower. Among the states within 0.1 eV of the edge, that vertical distance falls to about 0.32 eV.", "The gap of these bands, 1.22 eV, is well under HSE06's, 3.31, but HSE06 can overstate the gaps of such compounds, so either may be the nearer.", "The magnetic cell is twice as large as the crystal's primitive cell. That folds the bands, so the next band can be the same one, brought from another wavevector.", "The remaining notes are on the crystal's structure and ground state.", "The crystal lies 8 meV per atom above another structure of this formula, one from the Materials Project in space group P-1.", "Without a U, the gap in r²SCAN of a compound with moments on an open d shell can be several times too narrow."]}, "run_times": {"this_property": ["r²SCAN single point with band energies, 4 runs (18 atoms, 225 k-points, spin-polarised): from 13 s (bands at 86 k-points) to 32 s (bands at 320 k-points) on 16 vCPUs (AMD EPYC), summing to 97 s.", "BoltzTraP2, band interpolation and Boltzmann transport (18 atoms, 8 bands, 344 irreducible k-points): 6 s on 4 vCPUs (AMD EPYC).", "Together these used 26 vCPU-minutes."]}}